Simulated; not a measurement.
{"material": "amorphous SiO₂/largely crystalline HfO₂ with an oxide layer of 50% Pb and 50% Ti", "family": "dipole layers between amorphous silica and largely crystalline hafnia", "design": {"dopant": "Ti", "codopant": "Pb", "share": 50}, "added_cations_1e14_per_cm2": {"Pb": 3.63, "Ti": 3.63}, "method": "Learned potentials made this structure. NEP89 quenched the two films, and PET-MAD relaxed them, and then, with every mass set to 25 u, melted the middle of the stack at 5000 K, held it at 3200 K for 4.5 ps, cooled it to 1400 K in 9 ps and then to 100 K, and relaxed it. r²SCAN at 500 eV (PAW, Γ point, dipole correction) then relaxed it for up to 12 steps, towards 0.12 eV/Å. Atoms tagged 0 stayed where the potentials put them, and those tagged 2 moved as one body. The undoped stacks' and crystalline oxides' values were calculated beforehand in the DFT code, with the same PAW files. A threshold shift is the vacuum step of a blank, which is the same stack with a layer of HfO₂, less this stack's.", "check_against_measurements": "This method missed its check: for six elements, differences between mean shifts were 0.32 V off, where 0.25 was allowed and predicting no change gives 0.44. That supports a large change's direction, and not its size. The other quantities are unchecked. No measured shift was compared for Pb. Measured with Ti alone, in other stacks: about +0.25 V for 1 nm of its oxide (Maeng et al., Applied Physics Letters 96, 082905, 2010).", "limits": "There is no silicon channel, gate metal or fixed charge, and the layer was put at the interface by hand. The potentials have no explicit long-range electrostatics. PET-MAD's energies favour large dipoles more than r²SCAN's do, so it probably exaggerates differences between layers. The slab's free faces can set its gap. The melt's height is fixed by an assumed volume for each oxide, which the added thickness mostly repeats.", "note": "This is one small glass. Its step scatters from glass to glass by 0.6 to 1.2 V, depending on the layer, so only the mean of many is a prediction. A state's shares are as the DFT code divides it among the atoms, and another division would give other shares.", "zero_of_the_shifts": "The blank only adds HfO₂ to HfO₂, which should shift nothing, yet its vacuum step lies 0.26 ± 0.05 V from that of the stack with no layer, for an unknown cause. So the zero of these shifts is unsure by about that much, and those from the blank were mostly more negative than the measured ones.", "threshold_shift_of_all_cells_V": {"mean": -0.456, "standard_error": 0.061, "cells": 127, "mean_from_the_stack_with_no_layer": -0.196}, "r2SCAN": {"vacuum_step_hafnia_less_silica_eV": 0.212, "slab_gap_eV": 3.113, "highest_filled_state_shares": {"O": 0.73, "Si": 0.0, "Hf": 0.04, "Ti": 0.01, "Pb": 0.21}, "lowest_empty_state_shares": {"O": 0.21, "Si": 0.01, "Hf": 0.02, "Ti": 0.75, "Pb": 0.01}, "threshold_shift_V": -1.674, "largest_force_left_eV_per_angstrom": 0.111, "dopants": {"Pb": {"effective_coordination_number": 3.91, "oxygen_bond_angstrom": 2.411, "share_of_its_oxygens_on_Si": 0.28, "share_of_its_oxygens_on_Hf": 0.83}, "Ti": {"effective_coordination_number": 4.09, "oxygen_bond_angstrom": 1.845, "share_of_its_oxygens_on_Si": 0.41, "share_of_its_oxygens_on_Hf": 0.53}}, "Si_O_Si_bridges": 42, "oxygens_on_one_Si": 12, "O_O_bonds": 0}, "structure_from_the_learned_potentials": {"cell_angstrom": [10.5, 10.5, 29.0], "elements": "O Si O O O O O O O O O O O Si Si Si O O Si Si O O O O Si Si O Si Si O Si O Si O O O O Si O Si Si O O O Si O O O O O Si O O O O O O O Si O Si O Si O O Si Si Si Si O O O Hf O O Hf Hf O O O O O O O O O O O O Hf O O O Hf O Hf O O O O O O Hf O Hf O O Hf Hf Hf O O Hf O O O Hf Hf O O O O Hf O Hf Hf O Hf O Hf O Hf O O Hf Hf O O O Hf O O O Hf O O O Ti O O Pb O O O Ti Pb Ti O Pb O O Pb Ti O", "tags": "01100111000100001100110111110001100100111000001010010110000111100011001111121122222111212221111211212221112211212222112211212122112221122211121211111111111111111111", "positions_angstrom": [[9.02, 7.674, 5.91], [9.977, 7.713, 11.097], [3.234, 6.799, 10.588], [6.569, 7.898, 8.52], [5.704, 0.952, 7.562], [6.719, 6.709, 13.484], [6.938, 3.021, 15.547], [2.68, 1.93, 9.183], [7.184, 9.766, 5.972], [5.627, 4.313, 5.344], [6.888, 3.154, 7.229], [0.284, 3.792, 12.223], [9.786, 10.264, 5.87], [10.114, 6.482, 6.248], [3.222, 9.884, 6.19], [6.782, 3.162, 5.601], [5.299, 1.569, 13.968], [5.004, 6.418, 18.752], [4.653, 4.762, 6.61], [9.652, 3.538, 5.885], [5.643, 5.954, 10.178], [0.778, 7.842, 10.134], [3.261, 10.345, 7.742], [5.346, 2.442, 9.621], [5.789, 5.393, 13.517], [1.869, 6.735, 9.729], [2.386, 10.086, 10.19], [3.711, 6.346, 17.801], [9.175, 4.836, 8.507], [6.327, 1.685, 5.11], [5.993, 0.391, 6.038], [7.193, 9.93, 10.161], [7.016, 8.192, 14.075], [0.166, 2.249, 5.743], [3.303, 5.57, 6.185], [9.946, 6.222, 11.735], [5.41, 5.811, 7.576], [2.508, 6.942, 6.602], [4.858, 9.913, 11.404], [3.781, 2.573, 10.205], [7.778, 8.733, 9.224], [2.224, 7.022, 8.195], [3.272, 8.268, 6.11], [9.987, 6.098, 7.84], [8.67, 9.215, 6.401], [1.891, 0.118, 5.569], [8.63, 7.798, 10.204], [4.352, 3.371, 7.446], [5.858, 8.717, 15.093], [10.084, 5.055, 5.438], [0.534, 0.724, 6.273], [9.535, 4.204, 9.957], [1.067, 7.062, 5.891], [2.564, 10.093, 12.845], [10.243, 1.147, 11.472], [8.748, 9.251, 8.022], [8.274, 3.358, 5.029], [9.363, 3.619, 7.468], [5.638, 2.512, 8.035], [3.589, 1.626, 11.529], [6.453, 10.202, 11.642], [4.527, 5.631, 12.524], [0.048, 4.852, 11.098], [4.597, 10.316, 5.47], [0.81, 0.624, 7.902], [6.348, 6.304, 8.776], [3.332, 10.488, 11.475], [4.265, 5.604, 10.954], [2.168, 0.381, 8.792], [7.698, 5.417, 8.771], [10.106, 8.888, 12.157], [1.257, 5.279, 10.087], [8.625, 3.976, 16.144], [9.317, 8.685, 18.235], [2.372, 6.395, 18.742], [2.01, 0.807, 23.538], [2.142, 10.241, 19.839], [5.293, 9.668, 17.805], [3.758, 7.206, 23.97], [3.758, 10.013, 23.911], [7.257, 10.015, 23.918], [7.26, 1.956, 23.969], [3.759, 4.764, 23.916], [7.228, 9.313, 20.172], [3.742, 4.058, 20.234], [3.606, 2.429, 15.992], [8.999, 4.81, 21.962], [9.859, 4.922, 14.857], [9.008, 7.531, 22.155], [9.008, 0.809, 23.541], [5.507, 10.058, 21.957], [3.811, 0.834, 19.698], [1.887, 9.182, 18.218], [5.227, 9.98, 19.797], [0.325, 8.831, 20.346], [2.009, 6.058, 23.543], [0.121, 3.529, 20.322], [8.706, 0.987, 18.474], [8.998, 10.059, 21.957], [0.124, 6.048, 19.726], [7.257, 4.766, 23.924], [5.508, 4.81, 21.962], [5.51, 0.808, 23.542], [3.625, 4.907, 17.087], [5.681, 4.75, 19.768], [7.376, 6.154, 19.629], [3.759, 1.954, 23.968], [0.26, 3.394, 22.443], [10.264, 2.371, 18.523], [5.102, 3.669, 16.357], [2.006, 4.806, 21.96], [0.211, 6.746, 16.808], [3.761, 8.644, 22.44], [2.01, 2.279, 22.151], [5.509, 7.531, 22.157], [2.006, 10.054, 21.955], [0.616, 7.692, 18.538], [8.9, 4.974, 19.917], [0.257, 10.013, 23.908], [0.26, 7.206, 23.968], [3.767, 8.804, 20.34], [3.718, 7.487, 16.671], [0.26, 8.643, 22.439], [0.101, 0.153, 14.345], [7.259, 3.399, 22.446], [9.129, 10.009, 19.73], [7.26, 7.207, 23.971], [3.76, 3.395, 22.442], [8.993, 3.97, 18.167], [0.012, 2.033, 13.167], [0.261, 1.954, 23.968], [9.008, 6.06, 23.546], [5.511, 2.281, 22.157], [6.623, 4.085, 12.95], [1.842, 4.657, 19.747], [5.51, 6.059, 23.547], [9.009, 2.283, 22.155], [0.258, 4.764, 23.914], [7.315, 3.656, 20.41], [3.395, 1.22, 14.429], [0.464, 0.846, 19.665], [2.009, 7.528, 22.153], [8.658, 2.111, 13.949], [7.258, 8.648, 22.443], [8.154, 5.913, 16.39], [6.958, 1.231, 11.921], [3.281, 10.121, 15.543], [4.497, 9.059, 16.299], [5.933, 3.768, 18.097], [5.216, 5.086, 14.964], [8.676, 1.629, 10.158], [3.664, 4.141, 10.544], [10.045, 2.382, 16.439], [0.626, 7.774, 14.413], [9.686, 6.695, 15.364], [1.721, 4.013, 15.918], [0.799, 9.235, 13.506], [1.814, 2.284, 13.981], [8.886, 0.373, 15.973], [1.489, 3.456, 18.175], [7.011, 9.215, 12.783], [7.18, 7.51, 17.823], [6.859, 2.401, 13.567], [8.445, 8.154, 14.834]]}, "structure_after_r2SCAN": {"cell_angstrom": [10.5, 10.5, 29.0], "elements": "O Si O O O O O O O O O O O Si Si Si O O Si Si O O O O Si Si O Si Si O Si O Si O O O O Si O Si Si O O O Si O O O O O Si O O O O O O O Si O Si O Si O O Si Si Si Si O O O Hf O O Hf Hf O O O O O O O O O O O O Hf O O O Hf O Hf O O O O O O Hf O Hf O O Hf Hf Hf O O Hf O O O Hf Hf O O O O Hf O Hf Hf O Hf O Hf O Hf O O Hf Hf O O O Hf O O O Hf O O O Ti O O Pb O O O Ti Pb Ti O Pb O O Pb Ti O", "tags": "01100111000100001100110111110001100100111000001010010110000111100011001111121122222111212221111211212221112211212222112211212122112221122211121211111111111111111111", "positions_angstrom": [[9.02, 7.674, 5.91], [9.981, 7.712, 11.095], [3.227, 6.8, 10.606], [6.569, 7.898, 8.52], [5.704, 0.952, 7.562], [6.748, 6.785, 13.365], [7.018, 3.075, 15.516], [2.685, 1.936, 9.164], [7.184, 9.766, 5.972], [5.627, 4.313, 5.344], [6.888, 3.154, 7.229], [0.34, 3.784, 12.199], [9.786, 10.264, 5.87], [10.114, 6.482, 6.248], [3.222, 9.884, 6.19], [6.782, 3.162, 5.601], [5.399, 1.574, 13.908], [5.054, 6.499, 18.753], [4.653, 4.762, 6.61], [9.652, 3.538, 5.885], [5.639, 5.967, 10.176], [0.772, 7.837, 10.115], [3.261, 10.345, 7.742], [5.343, 2.45, 9.616], [5.857, 5.446, 13.483], [1.872, 6.735, 9.73], [2.417, 10.092, 10.186], [3.772, 6.436, 17.791], [9.175, 4.836, 8.507], [6.327, 1.685, 5.11], [5.993, 0.391, 6.038], [7.205, 9.952, 10.138], [7.09, 8.233, 14.022], [0.166, 2.249, 5.743], [3.303, 5.57, 6.185], [9.964, 6.217, 11.721], [5.41, 5.811, 7.576], [2.508, 6.942, 6.602], [4.901, 9.986, 11.398], [3.776, 2.589, 10.193], [7.777, 8.736, 9.228], [2.224, 7.022, 8.195], [3.272, 8.268, 6.11], [9.987, 6.098, 7.84], [8.67, 9.215, 6.401], [1.891, 0.118, 5.569], [8.63, 7.802, 10.204], [4.352, 3.371, 7.446], [5.968, 8.751, 15.081], [10.084, 5.055, 5.438], [0.534, 0.724, 6.273], [9.539, 4.207, 9.956], [1.067, 7.062, 5.891], [2.603, 10.112, 12.841], [10.335, 1.139, 11.463], [8.748, 9.251, 8.022], [8.274, 3.358, 5.029], [9.363, 3.619, 7.468], [5.638, 2.512, 8.035], [3.576, 1.656, 11.52], [6.498, 10.269, 11.628], [4.542, 5.613, 12.531], [0.067, 4.848, 11.089], [4.597, 10.316, 5.47], [0.81, 0.624, 7.902], [6.348, 6.304, 8.776], [3.358, 10.514, 11.473], [4.27, 5.609, 10.962], [2.168, 0.381, 8.792], [7.698, 5.417, 8.771], [10.122, 8.893, 12.142], [1.259, 5.274, 10.056], [8.704, 4.037, 16.147], [9.354, 8.752, 18.261], [2.425, 6.468, 18.718], [2.061, 0.934, 23.556], [2.19, 10.331, 19.852], [5.388, 9.747, 17.808], [3.81, 7.333, 23.988], [3.81, 10.14, 23.928], [7.309, 10.142, 23.936], [7.312, 2.083, 23.986], [3.811, 4.89, 23.933], [7.282, 9.42, 20.186], [3.797, 4.167, 20.237], [3.741, 2.498, 15.96], [9.051, 4.937, 21.98], [9.971, 4.958, 14.881], [9.06, 7.658, 22.172], [9.06, 0.936, 23.558], [5.559, 10.185, 21.974], [3.844, 0.938, 19.678], [1.924, 9.272, 18.228], [5.278, 10.112, 19.811], [0.378, 8.931, 20.353], [2.061, 6.185, 23.56], [0.172, 3.624, 20.326], [8.779, 1.06, 18.45], [9.05, 10.186, 21.974], [0.186, 6.141, 19.739], [7.309, 4.893, 23.942], [5.56, 4.937, 21.979], [5.562, 0.935, 23.56], [3.716, 5.01, 17.042], [5.739, 4.843, 19.778], [7.446, 6.236, 19.605], [3.81, 2.081, 23.986], [0.312, 3.521, 22.46], [10.334, 2.462, 18.538], [5.2, 3.766, 16.363], [2.058, 4.932, 21.978], [0.261, 6.857, 16.798], [3.813, 8.771, 22.457], [2.062, 2.406, 22.168], [5.561, 7.658, 22.175], [2.058, 10.181, 21.973], [0.664, 7.78, 18.551], [8.962, 5.059, 19.932], [0.308, 10.14, 23.926], [0.312, 7.333, 23.986], [3.829, 8.925, 20.341], [3.782, 7.588, 16.673], [0.311, 8.77, 22.456], [0.134, 0.159, 14.331], [7.311, 3.526, 22.463], [9.176, 10.096, 19.746], [7.312, 7.334, 23.988], [3.812, 3.522, 22.46], [9.072, 4.064, 18.161], [0.095, 2.023, 13.164], [0.312, 2.082, 23.985], [9.059, 6.187, 23.563], [5.563, 2.408, 22.174], [6.69, 4.142, 12.914], [1.897, 4.758, 19.763], [5.562, 6.186, 23.564], [9.061, 2.41, 22.172], [0.31, 4.891, 23.931], [7.374, 3.756, 20.418], [3.503, 1.273, 14.429], [0.512, 0.948, 19.687], [2.061, 7.655, 22.17], [8.744, 2.182, 13.908], [7.31, 8.775, 22.46], [8.214, 5.968, 16.339], [7.052, 1.286, 11.875], [3.398, 10.188, 15.538], [4.618, 9.129, 16.296], [6.012, 3.849, 18.102], [5.361, 5.179, 14.965], [8.76, 1.616, 10.158], [3.664, 4.159, 10.516], [10.102, 2.431, 16.441], [0.726, 7.771, 14.359], [9.759, 6.741, 15.346], [1.812, 4.071, 15.92], [0.838, 9.249, 13.48], [1.884, 2.293, 13.996], [8.922, 0.461, 16.01], [1.553, 3.552, 18.178], [7.069, 9.287, 12.758], [7.259, 7.603, 17.815], [6.941, 2.467, 13.56], [8.532, 8.168, 14.74]]}, "run_times": ["melt and quench of 2 cells with the learned potential PET-MAD, 64 runs (164 atoms): 3,334 to 6,077 s each on 4 vCPUs (AMD EPYC).", "r²SCAN relaxation, 127 runs (164 atoms): 115 to 1,108 s each on 16 vCPUs (AMD EPYC, Intel Xeon).", "HSE06 single point, 4 runs (164 atoms): 477 to 693 s each on 16 vCPUs (AMD EPYC)."]}